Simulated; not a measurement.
{"fragment": "CH3CH", "formula": "C2H4", "face": "C54-TiSi₂(131)", "about": "Part of a network of reactions for the thermal atomic layer deposition of TiSi2 on itself. The slab was cut from the crystal at rev-vdW-DF2's lattice (a = 4.805, b = 8.267, c = 8.541 Å), and is 7.5 Å thick, with its lowest 50% of atoms held and Si and Ti outermost. In rev-vdW-DF2 its surface energy is 10% above that of the lowest face that was tried, (111), at chemical potentials midway between those of the film's equilibria with its two neighbouring solids. In rev-vdW-DF2's tests of this slab with Cl, CO and an adatom, a finer k-mesh than the energies' moved an energy of adsorption by up to 0.01 eV (0.8%), a wider cell (where the site was the same) by 0.008 eV (0.5%), and more held layers by 0.01 eV (0.7%), where the percentages are of those energies' mean size. By rev-vdW-DF2's static energies this ending would take up more Si even at the film's Si-poor limit, so a lone fragment here binds to a face that would probably be partly covered. The film is taken to be this form of the crystal, though it may grow in another, or be amorphous.", "method": "Plane-wave PAW DFT. rev-vdW-DF2 made the structures and vibrations, from starts that learned potentials proposed, and r²SCAN+rVV10, optB88-vdW and RPBE are single points on those structures. optB88-vdW is close kin to rev-vdW-DF2, so their agreement shows little, and RPBE has no dispersion, so it binds large fragments too weakly. A star marks what is adsorbed. Each fragment is alone in its cell on a clean face, where a film that grows is crowded and rough. Energies are electronic, with no zero-point energy unless they say so. The slab is Ti24Si48, with its lowest 36 atoms held, in a cell of 1.11 nm² by 25 Å, with a dipole correction. Its k-mesh is 2×2 shifted for structures and 3×3 shifted for energies, which are extrapolated from a Gaussian smearing of 0.2 eV. Each energy had a search for lower electronic states. rev-vdW-DF2's also tested for a magnet, and the other methods have spin only where it found one. Free molecules and solids were relaxed in rev-vdW-DF2 too, in cells and meshes of their own, and each method has one cutoff for them and the slab. Atoms count as bonded within 1.22 times the sum of their covalent radii plus 0.1 Å, and hollows of different stacking aren't told apart. Wavenumbers are with the slab held still, so by the reduced mass the stretch of a bond to one of its atoms is too low, by up to about half where that atom is much the lighter.", "search": "The learned potential PET-MAD relaxed 40 starts, which were made by docking it at random sites. It then tried 16 changes to the lowest. Another learned potential relaxed 96 more starts. DFT relaxed 5 of the proposed structures.", "known_errors": ["Against 9 binding energies of H, O and small molecules on Ru, Rh and Ir, derived from measurements, the mean absolute error was 0.33 eV (29% of the mean size) in rev-vdW-DF2, 0.49 (43%) in r²SCAN+rVV10, 0.33 (29%) in optB88-vdW and 0.29 (25%) in RPBE. In rev-vdW-DF2, all of them were too strong. RPBE's error is mostly that of NH₃ and two alkanes, which it binds too weakly or not at all. In rev-vdW-DF2, 7 differences between them of over 0.2 eV (0.61 on average) were 25% off, and 100% had the right sign. So rev-vdW-DF2 missed our pass mark (0.2 eV and 25%, with differences under 50% off and 85% right in sign). Trends between faces are barely tested. No measured case had a halogen, a precursor or a large ligand, or was on Mo or a compound.", "A random 75 early fragments were searched again, about three times as hard and from another seed. In rev-vdW-DF2 that found a state over 0.1 eV lower (3% of a mean formation energy) in 6 of them, by at most 0.8 eV. The larger ones among them had had about 50 to 65 starts on PET-MAD, where later ones have 112."], "formation_energy_eV": {"reaction": "2 CH4(g) → CH3CH* + 2 H2(g)", "rev-vdW-DF2": 0.77, "r²SCAN+rVV10": 0.87, "optB88-vdW": 0.79, "RPBE": 1.63, "range": "0.86 eV, 85% of their mean size (0.10 eV without RPBE)", "signs": "agree"}, "in_rev-vdW-DF2": {"bonded": "C to 1 Si and 2 Ti; H to 1 Ti (×2); C to 1 Ti", "bonds_to_the_slab_Å": {"C1–Si(s)": [1.88], "C1–Ti(s)": [2.23, 2.26], "H2–Ti(s)": [2.1], "C3–Ti(s)": [2.49], "H5–Ti(s)": [2.03]}, "own_bonds_Å": {"C1–H2": 1.12, "C1–C3": 1.51, "C3–H4": 1.1, "C3–H5": 1.15, "C3–H6": 1.1}, "bader_charge_e": -1.15, "bader_charges_e": {"C1": -1.14, "H2": -0.0, "C3": -0.02, "H4": 0.04, "H5": -0.07, "H6": 0.04}, "work_function_eV": {"clean": 4.38, "with_it": 4.0}, "d_band_centre_of_the_bonded_atoms_when_clean_eV": 1.09, "largest_move_of_a_slab_atom_Å": 0.17, "wavenumbers_cm-1": "137 183 209 332 378 514 650 973 1003 1048 1244 1335 1392 1540 2474 2714 2940 2997", "poses_and_their_eV_above_it_on_the_structures_mesh": [["C to 1 Si and 2 Ti; H to 1 Ti (×2); C to 1 Ti", 0.0], ["C to 1 Si and 1 Ti; C to 1 Ti; H to 1 Ti", 0.22], ["C to 2 Si and 1 Ti; H to 1 Ti", 0.24], ["C to 1 Si and 1 Ti", 0.52]], "structure_Å": "C1 0.00 0.00 1.13; H2 -0.13 -1.06 1.49; C3 -0.40 0.97 2.22; H4 -1.16 0.53 2.89; H5 -0.85 1.96 1.86; H6 0.44 1.34 2.82; Ti(s) -0.36 -1.40 -0.57; Ti(s) -1.26 1.44 -0.07; Si(s) 1.42 0.43 -0.02"}, "run_times": ["a search for a fragment's poses with the learned potential PET-MAD (78 atoms): 235 s on 16 vCPUs (Intel Xeon).", "relaxations with a learned potential, and not DFT (78 atoms): 18 s on one shared H100.", "rev-vdW-DF2 relaxation of a slab, 6 runs (72 to 78 atoms): 31 to 155 s each on 16 vCPUs (AMD EPYC, Intel Xeon).", "rev-vdW-DF2 single point on a slab, with a search for lower electronic states, 3 runs (72 to 78 atoms): 14 to 374 s each on 16 vCPUs (AMD EPYC, Intel Xeon).", "r²SCAN+rVV10 single point on a slab, with a search for lower electronic states, 2 runs (72 to 78 atoms): 87 to 104 s each on 16 vCPUs (AMD EPYC).", "optB88-vdW single point on a slab, with a search for lower electronic states, 2 runs (72 to 78 atoms): 31 to 153 s each on 16 vCPUs (AMD EPYC, Intel Xeon).", "RPBE single point on a slab, with a search for lower electronic states, 2 runs (72 to 78 atoms): 26 to 40 s each on 16 vCPUs (AMD EPYC, Intel Xeon).", "rev-vdW-DF2 force constants of an adsorbate by finite differences in the DFT code (78 atoms): 496 s on 16 vCPUs (AMD EPYC)."]}